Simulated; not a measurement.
{"formula": "HfV2O7", "space_group": "Pa-3", "property": "point defect", "of": {"defect": "Hf vacancy"}, "method": {"name": "HSE06 supercell at one k-point, with the atoms held where r²SCAN left them after a search in PBEsol, and corrected for its size", "program": "VASP 6.6.1, with our DFT code for the band gap and the permittivities, and pydefect 0.10.1 for the correction", "known_error": "This sort of defect wasn't checked systematically, but donors' levels deeper than 0.1 eV were 0.3 eV from measured ones on average, and anion vacancies' 0.5 eV."}, "notes": ["Only the nearest neighbours are listed, so longer bonds may be left out.", "The remaining notes are on the crystal's structure and ground state.", "In our tests on thirteen oxides of pentavalent V, the gap in r²SCAN was from 13% narrower than the measured one to 30% wider, and more often wider."], "caution": "Some of these results are doubtful; see the notes after them.", "structure": {"cell": {"a": 8.874}, "sites": [["Hf", "4a", 0, 0, 0], ["V", "8c", 0.3854, 0.3854, 0.3854], ["O", "4b", 0.5, 0.5, 0.5], ["O", "24d", 0.0634, 0.7039, 0.4078]], "relaxed_in": "r²SCAN", "starting_structure": "a calculated one from the Materials Project"}, "values": {"host_band_gap_eV": 4.14, "stable_charges": null, "transition_levels": [{"charges": "+3/+1", "above_valence_band_eV": null, "below_conduction_band_eV": null}, {"charges": "+1/0", "above_valence_band_eV": 1.56, "below_conduction_band_eV": 2.59}, {"charges": "0/-1", "above_valence_band_eV": 1.69, "below_conduction_band_eV": 2.45}, {"charges": "-1/-4", "above_valence_band_eV": null, "below_conduction_band_eV": null}]}, "ground_state": {"method": "r²SCAN", "program": "our DFT code", "energy_above_hull_meV_per_atom": 0, "magnetic_order": "none"}, "notes_on_the_results": {"notes": ["Charges from +4 to −4 were calculated, in a supercell of 80 atoms whose images lie 12.6 Å apart. There, at one mean-value k-point, away from Γ, VASP relaxed 55 defect structures with PBEsol, and then, with r²SCAN, the best at each charge that the defect held. A relaxation stops, often at its first step in the second functional, once it is predicted to gain under 4 meV more in the first or 8 meV in the second, and that gain is counted. One that runs out of steps may have up to 50 meV left. The size correction (after Kumagai and Oba) uses a static permittivity of 14.4.", "VASP then ran HSE06 on eight of the defect's structures and on the perfect cell, with the atoms held. Those are the states that were stable in r²SCAN or might become so, and the hybrid hasn't tested any other charge. The valence-band top is the perfect cell's highest level, moved by r²SCAN's step from its k-point to the true top, and the gap of 4.1 eV is HSE06's by our DFT code. These values leave out spin–orbit coupling, which hardly changes the ground state's gap.", "The study in r²SCAN has these doubts. The closed shell at a charge of −2 came out unstable beside a stable open one, from whose structure it wasn't started. So a lower form or spin of it may have been missed, and its energy and levels aren't settled. That charge may be the lowest in mid-gap, so the energy there isn't settled. There is only a bound on the energy at a charge of +2, so the levels on either side aren't settled. The hybrid ran only on its structures, so a level beside a charge of −2 isn't settled here either.", "As the Fermi level rises through the gap, the defect's charge seems to go from +3 to +1, then 0, then −1, then −4. (+3/+1) isn't settled: at a charge of +2, a further electron may well be held like the one before it, but this method can't show by how much. Whatever that state's energy, the charges +3 and +1 cross 1.13 eV above the valence-band top and 3.01 eV below the conduction-band bottom. The charge of +1 may not be stable at all, since the state at a charge of +2 may lie lower. (+1/0) lies 1.56 eV above the valence-band top and 2.59 eV below the conduction-band bottom. (0/−1) lies 1.69 eV above the valence-band top and 2.45 eV below the conduction-band bottom. (−1/−4) isn't settled, and came out 2.54 eV above the valence-band top and 1.60 eV below the conduction-band bottom. It takes more than one electron at once (negative U), and there the charge −2 lies 0.29 eV higher and −3 lies 0.65 eV higher.", "Counting from the valence-band top, the study from r²SCAN's energies, in the same gap, has (+3/+1) unsettled at 1.14 eV; (+1/0) at 1.44 eV; (0/−1) at 1.73 eV; (−1/−4) at 2.53 eV. Not all of that study's levels are settled.", "At a charge of −4, its 6 nearest O (at first 2.06 Å away) move about 0.3 Å outwards. At a charge of −1, with one unpaired electron and 90% of the atoms' spin on two O, one O atom nearby moves 2.5 Å, into the empty site, and then has 1 O at 1.33 Å, while one other O atom moves 2.2 Å towards the site. At a charge of 0, one O atom nearby moves 2.5 Å, and then has 2 O at 1.46 Å, while one other O atom moves 2.2 Å towards the site. At a charge of +1, with one unpaired electron and 72% of the atoms' spin on two O, one O atom nearby moves 2.5 Å, and then has 2 O at 1.37 Å, while one other O atom moves 2.3 Å towards the site. At a charge of +3, with one unpaired electron and 89% of the atoms' spin on three O, one O atom nearby moves 2.3 Å towards the site, and then has 1 V at 1.60 Å, while one other O atom moves 2.1 Å, and 5 atoms have between them formed 3 O–O bonds of 1.34 to 1.39 Å.", "At a charge of +1, HSE06 leaves a force of 2.2 eV/Å, net of any in the perfect cell, on an atom, so that state might gain up to some tenths of an eV by relaxing.", "At a charge of 0 at least one starting structure didn't settle, or rearranged the whole cell, and is left out. At a charge of −2 or above, the vacancy's holes can bond the anions around it in many ways. So further starting structures brought those anions together, or moved one towards the empty site. The most promising new structures, if any, were also relaxed in r²SCAN, and count where it finds them clearly lower. A still lower one isn't ruled out.", "The charge 0 is stable by only 0.06 eV, which is within this method's error, so it may not be stable at all. In such a compound of V, HSE06's gap may be too wide as well as too narrow, and the levels' depths err with it."]}, "run_times": {"this_property": ["Our DFT code, HSE06 single point with band energies (40 atoms, 3×3×3 k-mesh, bands at 1 k-point): 2.8 min on 32 vCPUs (AMD EPYC).", "Our DFT code, r²SCAN single point with band energies (40 atoms, 32 k-points, bands at 4 k-points): 17 s on 4 vCPUs (AMD EPYC 9R45).", "Our DFT code, r²SCAN DFPT Γ-point phonons, permittivity and Born charges with their ground state (40 atoms, 3×3×3 k-mesh, further k-points of its own for the field's response): 12 min on 4 vCPUs (Intel Xeon Platinum 8259CL).", "pydefect, finite-size charge corrections, 59 runs: 1 to 4 s each on 4 vCPUs, summing to 2.1 min.", "Its runs, timed or not, include those on the perfect crystal, and the semilocal search for the defect's structures."]}}